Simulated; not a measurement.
{"material": "amorphous Hf₄₅Si₃₂Al₂₃ oxide", "family": "amorphous high-κ oxides", "design": {"base": "Hf", "second": "Al", "second_percent": 23, "third": "Si", "third_percent": 32, "fourth": null, "fourth_percent": 0, "nitrogen": 0}, "nominal_atomic_percent": {"Al": 7.97, "Hf": 15.6, "O": 65.34, "Si": 11.09}, "method": "One cell of this glass, which learned potentials quenched from the melt and DFT then relaxed. One cell's values scatter about the glass's. Springs kept the hot anions from pairing. So fast a quench leaves more disorder than a real glass has, and the composition may really crystallise or unmix. VASP then calculated the cells in r²SCAN+rVV10 at one k-point, without spin. A cell counts as relaxed if no force is over 0.15 eV/Å. A learned potential proposes how the ions follow a strain or a field, and directions in which it slides are pinned. That can leave one cell's modulus a fifth too high. The moduli are Voigt's averages, an upper bound. Neighbours are counted within 1.32 times the cation's usual distance to its three nearest anions, and their means are over the cations. The mean bond length averages each kind of bond's median. The formation energy is from the elements' crystals and molecules, whose runs had their own cutoff and k-meshes, with no correction. The electrons' responses are plain r²SCAN's. The spectrum is of independent electrons on a finer mesh, with the empty bands raised by HSE06's shift. Tauc's line is fitted where α is 30,000 to 200,000 per cm, and no gap is given where it ends well below the cells' lowest transitions. The index is at 633 nm, from ε∞ in a finite field, with that spectrum's dispersion.", "check_against_measurements": {"summary": "Against measurements on dense films and bulk glasses of oxides and oxynitrides, this method's mean error, and its root-mean-square error in a change, were: density 1% low and 5% (45 cases); Young's modulus 18% low and 21% (29 cases); index 1% high and 3% (34 cases); dielectric constant κ 3% low and 37% (76 cases); Tauc gap 13% low and 23% (31 cases, and 1 with no value). Over amorphous materials of all sorts, they were 1% high and 2% for 50 bond lengths, and 1% high and 13% for 53 coordination numbers. No formation energy or thermal conductivity was compared.", "properties": {"density": {"bar": "met", "least_change_taken_as_resolved": "12%"}, "Young's modulus": {"bar": "missed, with an error in a change of 21% (23% among films), against a bar of 11% and 64% for predicting no change", "least_change_taken_as_resolved": "26%"}, "refractive index": {"bar": "missed, with an error in a change of 4.1% among films, against a bar of 3.5% and 19% for predicting no change", "least_change_taken_as_resolved": "7%"}, "dielectric constant κ": {"bar": "missed, with an error in a change of 37% (45% among films), against a bar of 15% and 90% for predicting no change", "least_change_taken_as_resolved": "57%"}, "Tauc gap": {"bar": "missed, with an error in a change of 23%, against a bar of 9% and 39% for predicting no change", "least_change_taken_as_resolved": "26%"}, "mean bond length": {"bar": "missed, with an error in a change of 2.7% among films, against a bar of 2% and 22% for predicting no change", "least_change_taken_as_resolved": "4%"}, "mean coordination number": {"bar": "missed, with an error in a change of 13% (15% among films), against a bar of 10% and 69% for predicting no change", "least_change_taken_as_resolved": "17%"}}}, "atoms_in_the_cell": {"Al": 8, "Hf": 16, "O": 66, "Si": 11}, "density_g_per_cm3": 5.727, "youngs_modulus_gpa": 99.492, "mean_coordination": 5.057, "mean_bond_length_angstrom": 1.916, "formation_energy_ev_per_atom": -3.323, "bulk_modulus_gpa": 67.836, "shear_modulus_gpa": 39.621, "failures": [], "structure_from_the_learned_potential": {"cubic_cell_side_angstrom": 10.909, "positions_angstrom": {"Al": [[0.008, 4.709, 2.403], [0.87, 1.983, 3.481], [1.081, 10.597, 10.454], [1.803, 5.222, 10.799], [0.049, 7.685, 1.246], [0.402, 10.385, 2.263], [8.084, 6.425, 4.691], [3.378, 9.059, 8.479]], "Hf": [[9.428, 1.082, 10.583], [4.097, 4.364, 8.986], [5.18, 5.029, 1.419], [6.223, 10.296, 1.13], [5.694, 7.051, 10.106], [5.492, 0.097, 4.717], [6.658, 3.397, 4.45], [8.332, 8.961, 9.719], [7.467, 3.856, 9.382], [8.76, 6.502, 7.566], [4.225, 1.151, 9.388], [2.822, 2.141, 5.742], [10.53, 10.76, 5.362], [3.569, 0.788, 1.58], [3.011, 8.043, 0.864], [7.788, 0.862, 7.375]], "O": [[1.992, 5.284, 8.963], [4.716, 6.982, 1.089], [7.966, 1.99, 3.803], [6.249, 3.933, 2.599], [10.849, 0.41, 0.805], [0.462, 1.209, 9.463], [2.765, 2.786, 9.529], [2.48, 1.309, 7.624], [8.734, 4.788, 10.59], [1.606, 7.58, 2.541], [3.73, 0.486, 5.332], [5.25, 0.442, 2.775], [1.637, 9.35, 9.035], [7.495, 9.948, 2.606], [1.002, 1.441, 5.185], [6.49, 1.344, 5.932], [10.396, 3.084, 2.981], [7.852, 9.963, 8.045], [4.468, 2.919, 4.468], [5.556, 9.172, 5.375], [10.006, 8.956, 2.272], [3.818, 2.773, 1.83], [2.122, 3.195, 3.899], [10.224, 9.958, 9.564], [3.421, 8.4, 6.906], [4.723, 6.652, 5.492], [8.351, 4.636, 7.871], [9.404, 1.066, 6.448], [7.477, 7.197, 8.96], [4.153, 9.646, 1.31], [1.8, 0.81, 2.499], [9.355, 7.555, 0.058], [1.349, 6.897, 0.183], [2.721, 0.431, 10.642], [7.154, 6.678, 6.278], [4.507, 10.392, 8.519], [5.912, 4.342, 6.176], [1.152, 7.498, 5.213], [2.916, 4.009, 6.972], [8.206, 1.991, 9.077], [8.01, 7.546, 3.43], [8.023, 4.758, 4.442], [0.62, 3.266, 7.969], [7.095, 6.322, 0.925], [0.329, 5.344, 3.986], [0.253, 9.754, 6.9], [6.464, 8.799, 10.668], [8.022, 10.648, 10.876], [3.343, 8.525, 4.235], [9.586, 6.7, 5.642], [0.977, 4.277, 1.047], [0.963, 9.737, 3.92], [3.569, 4.949, 10.852], [5.872, 4.869, 10.208], [0.547, 5.48, 6.696], [5.292, 0.938, 0.158], [10.126, 7.804, 8.329], [9.058, 9.614, 4.694], [1.235, 9.327, 0.88], [9.877, 6.026, 1.783], [3.792, 5.106, 2.878], [5.118, 6.006, 8.08], [5.406, 2.79, 8.792], [8.745, 2.061, 1.235], [10.228, 0.731, 3.267], [3.85, 7.956, 9.813]], "Si": [[1.518, 2.109, 8.671], [5.686, 5.869, 6.52], [9.178, 1.965, 2.791], [8.642, 9.004, 3.255], [1.503, 4.578, 7.595], [0.138, 9.151, 8.352], [4.252, 8.213, 5.557], [8.676, 6.13, 0.637], [0.212, 6.208, 5.28], [3.573, 3.562, 3.235], [1.764, 8.325, 3.978]]}}, "structure_relaxed_by_dft": {"cubic_cell_side_angstrom": 10.876, "positions_angstrom": {"Al": [[0.006, 4.691, 2.41], [0.858, 1.976, 3.49], [1.075, 10.564, 10.428], [1.782, 5.21, 10.761], [0.043, 7.674, 1.251], [0.387, 10.364, 2.261], [8.053, 6.389, 4.676], [3.373, 9.019, 8.439]], "Hf": [[9.405, 1.075, 10.546], [4.076, 4.351, 8.946], [5.156, 5.019, 1.417], [6.189, 10.288, 1.119], [5.679, 7.022, 10.071], [5.613, 0.059, 4.617], [6.625, 3.37, 4.469], [8.298, 8.93, 9.706], [7.437, 3.832, 9.36], [8.738, 6.473, 7.541], [4.22, 1.137, 9.319], [2.873, 2.094, 5.699], [10.503, 10.729, 5.361], [3.546, 0.828, 1.556], [3.004, 8.02, 0.851], [7.761, 0.887, 7.358]], "O": [[1.966, 5.249, 8.932], [4.697, 6.976, 1.097], [7.893, 1.932, 3.772], [6.216, 3.94, 2.624], [10.838, 0.448, 0.81], [0.459, 1.182, 9.403], [2.755, 2.774, 9.496], [2.528, 1.276, 7.601], [8.71, 4.771, 10.56], [1.565, 7.543, 2.535], [3.834, 0.483, 5.241], [5.216, 0.497, 2.718], [1.649, 9.314, 9.015], [7.375, 9.938, 2.709], [1.033, 1.405, 5.181], [6.479, 1.354, 5.896], [10.344, 3.078, 2.997], [7.854, 9.958, 8.042], [4.454, 2.967, 4.46], [5.571, 9.118, 5.328], [9.928, 8.961, 2.261], [3.808, 2.815, 1.813], [2.113, 3.179, 3.895], [10.207, 9.906, 9.572], [3.412, 8.384, 6.858], [4.695, 6.612, 5.46], [8.322, 4.609, 7.845], [9.373, 1.089, 6.418], [7.451, 7.173, 8.931], [4.124, 9.642, 1.285], [1.798, 0.814, 2.506], [9.325, 7.531, 0.071], [1.328, 6.883, 0.171], [2.713, 0.436, 10.586], [7.127, 6.653, 6.261], [4.528, 10.328, 8.493], [5.896, 4.314, 6.196], [1.161, 7.481, 5.218], [2.93, 3.997, 6.942], [8.186, 1.976, 9.063], [7.973, 7.509, 3.412], [8.014, 4.715, 4.449], [0.633, 3.22, 7.895], [7.059, 6.298, 0.918], [0.343, 5.326, 3.985], [0.241, 9.726, 6.903], [6.437, 8.772, 10.647], [8.021, 10.592, 0.035], [3.341, 8.493, 4.187], [9.549, 6.694, 5.615], [0.973, 4.255, 1.052], [0.948, 9.705, 3.908], [3.547, 4.966, 10.803], [5.846, 4.835, 10.18], [0.527, 5.467, 6.689], [5.289, 0.957, 0.129], [10.11, 7.752, 8.322], [9.016, 9.582, 4.707], [1.211, 9.303, 0.889], [9.836, 6.001, 1.799], [3.751, 5.14, 2.871], [5.093, 6.008, 8.06], [5.398, 2.771, 8.735], [8.713, 2.066, 1.223], [10.191, 0.732, 3.269], [3.835, 7.931, 9.782]], "Si": [[1.527, 2.078, 8.624], [5.66, 5.851, 6.504], [9.131, 1.959, 2.784], [8.58, 8.984, 3.266], [1.502, 4.55, 7.55], [0.147, 9.102, 8.35], [4.249, 8.185, 5.512], [8.645, 6.107, 0.648], [0.208, 6.198, 5.272], [3.549, 3.596, 3.23], [1.756, 8.295, 3.963]]}}, "run_times": ["melt and quench on the learned potential PET-MAD-S 1.6 (with VASP's single points, to correct its pressure), 6 runs (98 to 101 atoms): 3,111 to 9,680 s each on 4 vCPUs (AMD EPYC, Intel Xeon).", "r²SCAN+rVV10 relaxation in VASP, 6 runs (98 to 101 atoms): 204 to 615 s each on 16 vCPUs (AMD EPYC, Intel Xeon).", "r²SCAN response to a field in VASP, 4 runs (98 to 101 atoms): 1,022 to 1,532 s each on 16 vCPUs (AMD EPYC, Intel Xeon).", "r²SCAN+rVV10 force constants in VASP, 4 runs (98 to 101 atoms): 485 to 759 s each on 16 vCPUs (AMD EPYC, Intel Xeon).", "r²SCAN+rVV10 elastic constants in VASP, 6 runs (98 to 101 atoms): 823 to 1,363 s each on 16 vCPUs (AMD EPYC, Intel Xeon).", "HSE06 levels in VASP, 4 runs (98 to 101 atoms): 145 to 221 s each on 16 vCPUs (AMD EPYC, Intel Xeon).", "r²SCAN optical spectrum in VASP, 4 runs (98 to 101 atoms): 382 to 922 s each on 16 vCPUs (AMD EPYC, Intel Xeon)."]}